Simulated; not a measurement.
{"series": "A free film of HfO2 with faces that come from the fluorite cube's {111}, 2 layers of cations thick, at its crystal's own lattice, with 4 × (H2O taken up) on each face of the cell", "what_changes": "the phase and its face", "about": "These values are gathered from the members' own records, and the series may have further members that aren't given here. A pair of members is compared in the methods that have both. The methods disagree on it if two put it in opposite orders, each by more than any stated margin, and it's otherwise too close to tell if one is within that margin. Signs are counted likewise. A percentage is null where the mean size is within the margin. Agreement between methods doesn't show that they're right.", "quantities": [{"quantity": "the mean surface energy of its two faces, against free H2O at 0 K, in J/m²", "methods_and_checks": ["Single points, in VASP unless another code is named, on r²SCAN+rVV10 structures that the learned potential PET-MAD searched, at 0 K with static nuclei. One-shot HSE06 is HSE06's energy and levels on r²SCAN+rVV10's orbitals, without self-consistency. r²SCAN+rVV10's adsorption energies of water, with no vibrations, against 10 heats measured on oxides' powders: 39% off on average (our mark is 25%), and 10 are too large in size; the changes between them are 59% off (mark 50%), and 26 of 33 go the right way. This missed our marks. r²SCAN+rVV10's adsorption energies of water and ammonia, with no vibrations, against 6 from thermal desorption off single faces of TiO2 and MgO: 24% off on average (our mark is 25%), and 5 are too large in size; the changes between them are 40% off (mark 50%), and 6 of 6 go the right way. This met our marks. r²SCAN+rVV10's surface energies with water, against 7 measured on powders: 62% off on average (our mark is 25%), and 0 are too large in size; the changes between them are 92% off (mark 50%), and 13 of 17 go the right way. This missed our marks. A search with twice the effort, from another seed, found a lower form, by over 0.02 J/m², in 3 of 34 films with an ending or moved ions that keep their phase. The largest gain was 0.09 J/m², or 8% of their mean surface energy. The records give the forms so found, but a film with no such start may have missed as much."], "members": [{"member": "monoclinic (P2₁/c), (-111)", "note": "Some of its molecules are on no cation, and its levels depend on how those are turned, so they aren't compared.", "r²SCAN+rVV10": -0.4, "r²SCAN": -0.422, "PBEsol": -0.514, "LDA": -0.833, "one-shot HSE06": -0.3, "HSE06": -0.308}, {"member": "monoclinic (P2₁/c), (111)", "r²SCAN+rVV10": -0.166, "r²SCAN": -0.192, "PBEsol": -0.246, "LDA": -0.542, "one-shot HSE06": -0.067, "HSE06": -0.074}, {"member": "polar orthorhombic (Pca2₁), (111)", "note": "Its faces have over 11 μC/cm² of uncancelled charge. Its polar shift is only rough, and can be off by up to 40% of the crystal's. It's taken from its middle cations' bonded anions alone, as the film is too thin or too rearranged for their whole cages. Some of its molecules are on no cation, and its levels depend on how those are turned, so they aren't compared."}, {"member": "tetragonal (P4₂/nmc), (101)", "note": "A film that we count as having left this phase is 0.05 J/m² lower in r²SCAN+rVV10.", "r²SCAN+rVV10": -0.32, "r²SCAN": -0.352, "PBEsol": -0.37, "LDA": -0.684, "one-shot HSE06": -0.211, "HSE06": -0.217}], "agreement": {"margin": 0.02, "all methods": {"on_each_member's_sign": {"agree": 3, "disagree": 0}, "on_each_pair's_order": {"agree": 3, "disagree": 0}}, "r²SCAN against r²SCAN+rVV10": {"on_each_member's_sign": {"agree": 3, "disagree": 0}, "on_each_pair's_order": {"agree": 3, "disagree": 0}, "mean_difference": -0.0267, "mean_absolute_difference_as_percent_of_the_mean_size": 9.0, "mean_absolute_difference_in_changes_between_members_as_percent_of_their_mean_size": 4.3}, "PBEsol against r²SCAN+rVV10": {"on_each_member's_sign": {"agree": 3, "disagree": 0}, "on_each_pair's_order": {"agree": 3, "disagree": 0}, "mean_difference": -0.0813, "mean_absolute_difference_as_percent_of_the_mean_size": 27.5, "mean_absolute_difference_in_changes_between_members_as_percent_of_their_mean_size": 27.4}, "LDA against r²SCAN+rVV10": {"on_each_member's_sign": {"agree": 3, "disagree": 0}, "on_each_pair's_order": {"agree": 3, "disagree": 0}, "mean_difference": -0.391, "mean_absolute_difference_as_percent_of_the_mean_size": 132.4, "mean_absolute_difference_in_changes_between_members_as_percent_of_their_mean_size": 29.5}, "one-shot HSE06 against r²SCAN+rVV10": {"on_each_member's_sign": {"agree": 3, "disagree": 0}, "on_each_pair's_order": {"agree": 3, "disagree": 0}, "mean_difference": 0.103, "mean_absolute_difference_as_percent_of_the_mean_size": 34.8, "mean_absolute_difference_in_changes_between_members_as_percent_of_their_mean_size": 4.3}, "HSE06 against r²SCAN+rVV10": {"on_each_member's_sign": {"agree": 3, "disagree": 0}, "on_each_pair's_order": {"agree": 3, "disagree": 0}, "mean_difference": 0.0957, "mean_absolute_difference_as_percent_of_the_mean_size": 32.4, "mean_absolute_difference_in_changes_between_members_as_percent_of_their_mean_size": 4.7}}}, {"quantity": "the film's energy over the compound's usual crystal, against free H2O at 0 K, in meV per cation", "methods_and_checks": ["Single points, in VASP unless another code is named, on r²SCAN+rVV10 structures that the learned potential PET-MAD searched, at 0 K with static nuclei. One-shot HSE06 is HSE06's energy and levels on r²SCAN+rVV10's orbitals, without self-consistency. r²SCAN+rVV10's adsorption energies of water, with no vibrations, against 10 heats measured on oxides' powders: 39% off on average (our mark is 25%), and 10 are too large in size; the changes between them are 59% off (mark 50%), and 26 of 33 go the right way. This missed our marks. r²SCAN+rVV10's adsorption energies of water and ammonia, with no vibrations, against 6 from thermal desorption off single faces of TiO2 and MgO: 24% off on average (our mark is 25%), and 5 are too large in size; the changes between them are 40% off (mark 50%), and 6 of 6 go the right way. This met our marks. r²SCAN+rVV10's surface energies with water, against 7 measured on powders: 62% off on average (our mark is 25%), and 0 are too large in size; the changes between them are 92% off (mark 50%), and 13 of 17 go the right way. This missed our marks. A search with twice the effort, from another seed, found a lower form, by over 0.02 J/m², in 3 of 34 films with an ending or moved ions that keep their phase. The largest gain was 0.09 J/m², or 8% of their mean surface energy. The records give the forms so found, but a film with no such start may have missed as much."], "members": [{"member": "monoclinic (P2₁/c), (-111)", "note": "Some of its molecules are on no cation, and its levels depend on how those are turned, so they aren't compared.", "r²SCAN+rVV10": -272.1, "r²SCAN": -286.6, "PBEsol": -349.1, "LDA": -566.2, "one-shot HSE06": -204.0, "HSE06": -209.5}, {"member": "monoclinic (P2₁/c), (111)", "r²SCAN+rVV10": -125.7, "r²SCAN": -145.6, "PBEsol": -186.6, "LDA": -411.3, "one-shot HSE06": -50.6, "HSE06": -55.8}, {"member": "polar orthorhombic (Pca2₁), (111)", "note": "Its faces have over 11 μC/cm² of uncancelled charge. Its polar shift is only rough, and can be off by up to 40% of the crystal's. It's taken from its middle cations' bonded anions alone, as the film is too thin or too rearranged for their whole cages. Some of its molecules are on no cation, and its levels depend on how those are turned, so they aren't compared.", "r²SCAN+rVV10": -141.6, "r²SCAN": -149.3, "PBEsol": -194.2, "LDA": -433.9, "one-shot HSE06": -55.1, "HSE06": -60.2}, {"member": "tetragonal (P4₂/nmc), (101)", "note": "A film that we count as having left this phase is 0.05 J/m² lower in r²SCAN+rVV10.", "r²SCAN+rVV10": -95.4, "r²SCAN": -97.7, "PBEsol": -123.2, "LDA": -362.3, "one-shot HSE06": 8.0, "HSE06": 3.1}], "agreement": {"margin": 3.0, "all methods": {"on_each_member's_sign": {"agree": 3, "disagree": 1}, "on_each_pair's_order": {"agree": 6, "disagree": 0}}, "r²SCAN against r²SCAN+rVV10": {"on_each_member's_sign": {"agree": 4, "disagree": 0}, "on_each_pair's_order": {"agree": 6, "disagree": 0}, "mean_difference": -11.1, "mean_absolute_difference_as_percent_of_the_mean_size": 7.0, "mean_absolute_difference_in_changes_between_members_as_percent_of_their_mean_size": 10.9}, "PBEsol against r²SCAN+rVV10": {"on_each_member's_sign": {"agree": 4, "disagree": 0}, "on_each_pair's_order": {"agree": 6, "disagree": 0}, "mean_difference": -54.6, "mean_absolute_difference_as_percent_of_the_mean_size": 34.4, "mean_absolute_difference_in_changes_between_members_as_percent_of_their_mean_size": 28.6}, "LDA against r²SCAN+rVV10": {"on_each_member's_sign": {"agree": 4, "disagree": 0}, "on_each_pair's_order": {"agree": 6, "disagree": 0}, "mean_difference": -285.0, "mean_absolute_difference_as_percent_of_the_mean_size": 179.4, "mean_absolute_difference_in_changes_between_members_as_percent_of_their_mean_size": 16.2}, "one-shot HSE06 against r²SCAN+rVV10": {"on_each_member's_sign": {"agree": 3, "disagree": 1}, "on_each_pair's_order": {"agree": 6, "disagree": 0}, "mean_difference": 83.3, "mean_absolute_difference_as_percent_of_the_mean_size": 52.5, "mean_absolute_difference_in_changes_between_members_as_percent_of_their_mean_size": 21.5}, "HSE06 against r²SCAN+rVV10": {"on_each_member's_sign": {"agree": 3, "disagree": 1}, "on_each_pair's_order": {"agree": 6, "disagree": 0}, "mean_difference": 78.1, "mean_absolute_difference_as_percent_of_the_mean_size": 49.2, "mean_absolute_difference_in_changes_between_members_as_percent_of_their_mean_size": 21.8}}}, {"quantity": "the film's gap, in eV", "methods_and_checks": ["Single points, in VASP unless another code is named, on r²SCAN+rVV10 structures that the learned potential PET-MAD searched, at 0 K with static nuclei. One-shot HSE06 is HSE06's energy and levels on r²SCAN+rVV10's orbitals, without self-consistency. The crystals' ionisation energies in HSE06, one-shot or self-consistent, against 9 from photoemission on oxides and GaN: 7% off on average (our mark is 10%), and 3 are too large in size; the changes between them are 71% off (mark 50%), and 24 of 27 go the right way. This missed our marks. A search with twice the effort, from another seed, found a lower form, by over 0.02 J/m², in 3 of 34 films with an ending or moved ions that keep their phase. The largest gain was 0.09 J/m², or 8% of their mean surface energy. The records give the forms so found, but a film with no such start may have missed as much. With hydrogen on the faces, the levels depend on which of several nearly tied arrangements is lowest. In 33 of our first 94 watered films with several forms, those within 0.1 eV of each other differed by over 0.5 eV in the vacuum's step, and by up to 1.9 eV, or 30% of an ionisation energy. One-shot gaps are wider than self-consistent ones by 10% in TiO2, 32% in CeO2, and within 5% of them in our other compounds that had both."], "members": [{"member": "monoclinic (P2₁/c), (-111)", "note": "Some of its molecules are on no cation, and its levels depend on how those are turned, so they aren't compared."}, {"member": "monoclinic (P2₁/c), (111)", "r²SCAN+rVV10": 5.08, "one-shot HSE06": 6.33, "HSE06": 6.14}, {"member": "polar orthorhombic (Pca2₁), (111)", "note": "Its faces have over 11 μC/cm² of uncancelled charge. Its polar shift is only rough, and can be off by up to 40% of the crystal's. It's taken from its middle cations' bonded anions alone, as the film is too thin or too rearranged for their whole cages. Some of its molecules are on no cation, and its levels depend on how those are turned, so they aren't compared."}, {"member": "tetragonal (P4₂/nmc), (101)", "note": "A film that we count as having left this phase is 0.05 J/m² lower in r²SCAN+rVV10.", "r²SCAN+rVV10": 4.91, "one-shot HSE06": 5.69, "HSE06": 5.64}], "agreement": {"margin": 0.05, "all methods": {"on_each_member's_sign": {"agree": 2, "disagree": 0}, "on_each_pair's_order": {"agree": 1, "disagree": 0}}, "one-shot HSE06 against r²SCAN+rVV10": {"on_each_member's_sign": {"agree": 2, "disagree": 0}, "on_each_pair's_order": {"agree": 1, "disagree": 0}, "mean_difference": 1.02, "mean_absolute_difference_as_percent_of_the_mean_size": 20.3, "mean_absolute_difference_in_changes_between_members_as_percent_of_their_mean_size": 276.5}, "HSE06 against r²SCAN+rVV10": {"on_each_member's_sign": {"agree": 2, "disagree": 0}, "on_each_pair's_order": {"agree": 1, "disagree": 0}, "mean_difference": 0.895, "mean_absolute_difference_as_percent_of_the_mean_size": 17.9, "mean_absolute_difference_in_changes_between_members_as_percent_of_their_mean_size": 194.1}}}, {"quantity": "the crystal's ionisation energy through the film's faces, as their mean, in eV", "methods_and_checks": ["Single points, in VASP unless another code is named, on r²SCAN+rVV10 structures that the learned potential PET-MAD searched, at 0 K with static nuclei. One-shot HSE06 is HSE06's energy and levels on r²SCAN+rVV10's orbitals, without self-consistency. The crystals' ionisation energies in HSE06, one-shot or self-consistent, against 9 from photoemission on oxides and GaN: 7% off on average (our mark is 10%), and 3 are too large in size; the changes between them are 71% off (mark 50%), and 24 of 27 go the right way. This missed our marks. A search with twice the effort, from another seed, found a lower form, by over 0.02 J/m², in 3 of 34 films with an ending or moved ions that keep their phase. The largest gain was 0.09 J/m², or 8% of their mean surface energy. The records give the forms so found, but a film with no such start may have missed as much. With hydrogen on the faces, the levels depend on which of several nearly tied arrangements is lowest. In 33 of our first 94 watered films with several forms, those within 0.1 eV of each other differed by over 0.5 eV in the vacuum's step, and by up to 1.9 eV, or 30% of an ionisation energy. One-shot gaps are wider than self-consistent ones by 10% in TiO2, 32% in CeO2, and within 5% of them in our other compounds that had both."], "members": [{"member": "monoclinic (P2₁/c), (-111)", "note": "Some of its molecules are on no cation, and its levels depend on how those are turned, so they aren't compared."}, {"member": "monoclinic (P2₁/c), (111)", "r²SCAN+rVV10": 6.4, "one-shot HSE06": 7.13, "HSE06": 7.12}, {"member": "polar orthorhombic (Pca2₁), (111)", "note": "Its faces have over 11 μC/cm² of uncancelled charge. Its polar shift is only rough, and can be off by up to 40% of the crystal's. It's taken from its middle cations' bonded anions alone, as the film is too thin or too rearranged for their whole cages. Some of its molecules are on no cation, and its levels depend on how those are turned, so they aren't compared."}, {"member": "tetragonal (P4₂/nmc), (101)", "note": "A film that we count as having left this phase is 0.05 J/m² lower in r²SCAN+rVV10.", "r²SCAN+rVV10": 5.88, "one-shot HSE06": 6.59, "HSE06": 6.6}], "agreement": {"margin": 0.05, "all methods": {"on_each_member's_sign": {"agree": 2, "disagree": 0}, "on_each_pair's_order": {"agree": 1, "disagree": 0}}, "one-shot HSE06 against r²SCAN+rVV10": {"on_each_member's_sign": {"agree": 2, "disagree": 0}, "on_each_pair's_order": {"agree": 1, "disagree": 0}, "mean_difference": 0.72, "mean_absolute_difference_as_percent_of_the_mean_size": 11.7, "mean_absolute_difference_in_changes_between_members_as_percent_of_their_mean_size": 3.8}, "HSE06 against r²SCAN+rVV10": {"on_each_member's_sign": {"agree": 2, "disagree": 0}, "on_each_pair's_order": {"agree": 1, "disagree": 0}, "mean_difference": 0.72, "mean_absolute_difference_as_percent_of_the_mean_size": 11.7, "mean_absolute_difference_in_changes_between_members_as_percent_of_their_mean_size": 0.0}}}, {"quantity": "the energy of the change from the bare film, against free H2O at 0 K, in eV for each (H2O taken up)", "methods_and_checks": ["Single points, in VASP unless another code is named, on r²SCAN+rVV10 structures that the learned potential PET-MAD searched, at 0 K with static nuclei. One-shot HSE06 is HSE06's energy and levels on r²SCAN+rVV10's orbitals, without self-consistency. r²SCAN+rVV10's adsorption energies of water, with no vibrations, against 10 heats measured on oxides' powders: 39% off on average (our mark is 25%), and 10 are too large in size; the changes between them are 59% off (mark 50%), and 26 of 33 go the right way. This missed our marks. r²SCAN+rVV10's adsorption energies of water and ammonia, with no vibrations, against 6 from thermal desorption off single faces of TiO2 and MgO: 24% off on average (our mark is 25%), and 5 are too large in size; the changes between them are 40% off (mark 50%), and 6 of 6 go the right way. This met our marks. r²SCAN+rVV10's surface energies with water, against 7 measured on powders: 62% off on average (our mark is 25%), and 0 are too large in size; the changes between them are 92% off (mark 50%), and 13 of 17 go the right way. This missed our marks. A search with twice the effort, from another seed, found a lower form, by over 0.02 J/m², in 3 of 34 films with an ending or moved ions that keep their phase. The largest gain was 0.09 J/m², or 8% of their mean surface energy. The records give the forms so found, but a film with no such start may have missed as much."], "members": [{"member": "monoclinic (P2₁/c), (-111)", "note": "Some of its molecules are on no cation, and its levels depend on how those are turned, so they aren't compared.", "r²SCAN+rVV10": -1.263, "r²SCAN": -1.122, "PBEsol": -1.129, "LDA": -1.494, "one-shot HSE06": -0.95, "HSE06": -0.953}, {"member": "monoclinic (P2₁/c), (111)", "r²SCAN+rVV10": -1.401, "r²SCAN": -1.25, "PBEsol": -1.226, "LDA": -1.636, "one-shot HSE06": -1.055, "HSE06": -1.057}, {"member": "polar orthorhombic (Pca2₁), (111)", "note": "Its faces have over 11 μC/cm² of uncancelled charge. Its polar shift is only rough, and can be off by up to 40% of the crystal's. It's taken from its middle cations' bonded anions alone, as the film is too thin or too rearranged for their whole cages. Some of its molecules are on no cation, and its levels depend on how those are turned, so they aren't compared.", "r²SCAN+rVV10": -1.31, "r²SCAN": -1.166, "PBEsol": -1.154, "LDA": -1.552, "one-shot HSE06": -0.989, "HSE06": -0.991}, {"member": "tetragonal (P4₂/nmc), (101)", "note": "A film that we count as having left this phase is 0.05 J/m² lower in r²SCAN+rVV10.", "r²SCAN+rVV10": -1.254, "r²SCAN": -1.116, "PBEsol": -1.08, "LDA": -1.463, "one-shot HSE06": -0.943, "HSE06": -0.945}], "agreement": {"margin": 0.03, "all methods": {"on_each_member's_sign": {"agree": 4, "disagree": 0}, "on_each_pair's_order": {"agree": 4, "disagree": 0, "too_close_to_tell": 2}}, "r²SCAN against r²SCAN+rVV10": {"on_each_member's_sign": {"agree": 4, "disagree": 0}, "on_each_pair's_order": {"agree": 5, "disagree": 0, "too_close_to_tell": 1}, "mean_difference": 0.143, "mean_absolute_difference_as_percent_of_the_mean_size": 11.0, "mean_absolute_difference_in_changes_between_members_as_percent_of_their_mean_size": 8.6}, "PBEsol against r²SCAN+rVV10": {"on_each_member's_sign": {"agree": 4, "disagree": 0}, "on_each_pair's_order": {"agree": 4, "disagree": 0, "too_close_to_tell": 2}, "mean_difference": 0.16, "mean_absolute_difference_as_percent_of_the_mean_size": 12.2, "mean_absolute_difference_in_changes_between_members_as_percent_of_their_mean_size": 28.9}, "LDA against r²SCAN+rVV10": {"on_each_member's_sign": {"agree": 4, "disagree": 0}, "on_each_pair's_order": {"agree": 5, "disagree": 0, "too_close_to_tell": 1}, "mean_difference": -0.229, "mean_absolute_difference_as_percent_of_the_mean_size": 17.5, "mean_absolute_difference_in_changes_between_members_as_percent_of_their_mean_size": 21.1}, "one-shot HSE06 against r²SCAN+rVV10": {"on_each_member's_sign": {"agree": 4, "disagree": 0}, "on_each_pair's_order": {"agree": 5, "disagree": 0, "too_close_to_tell": 1}, "mean_difference": 0.323, "mean_absolute_difference_as_percent_of_the_mean_size": 24.7, "mean_absolute_difference_in_changes_between_members_as_percent_of_their_mean_size": 23.2}, "HSE06 against r²SCAN+rVV10": {"on_each_member's_sign": {"agree": 4, "disagree": 0}, "on_each_pair's_order": {"agree": 5, "disagree": 0, "too_close_to_tell": 1}, "mean_difference": 0.321, "mean_absolute_difference_as_percent_of_the_mean_size": 24.5, "mean_absolute_difference_in_changes_between_members_as_percent_of_their_mean_size": 23.4}}}, {"quantity": "the mean surface stress, in N/m", "methods_and_checks": ["Single points, in VASP unless another code is named, on r²SCAN+rVV10 structures that the learned potential PET-MAD searched, at 0 K with static nuclei. One-shot HSE06 is HSE06's energy and levels on r²SCAN+rVV10's orbitals, without self-consistency. It hasn't been checked against measurements. A search with twice the effort, from another seed, found a lower form, by over 0.02 J/m², in 3 of 34 films with an ending or moved ions that keep their phase. The largest gain was 0.09 J/m², or 8% of their mean surface energy. The records give the forms so found, but a film with no such start may have missed as much."], "members": [{"member": "monoclinic (P2₁/c), (-111)", "note": "Some of its molecules are on no cation, and its levels depend on how those are turned, so they aren't compared.", "r²SCAN+rVV10": 1.38}, {"member": "monoclinic (P2₁/c), (111)", "r²SCAN+rVV10": 0.4}, {"member": "polar orthorhombic (Pca2₁), (111)", "note": "Its faces have over 11 μC/cm² of uncancelled charge. Its polar shift is only rough, and can be off by up to 40% of the crystal's. It's taken from its middle cations' bonded anions alone, as the film is too thin or too rearranged for their whole cages. Some of its molecules are on no cation, and its levels depend on how those are turned, so they aren't compared."}, {"member": "tetragonal (P4₂/nmc), (101)", "note": "A film that we count as having left this phase is 0.05 J/m² lower in r²SCAN+rVV10.", "r²SCAN+rVV10": 0.18}]}]}